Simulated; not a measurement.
{"property": "core-level binding energies and their shifts (XPS)", "surface": "α-cristobalite SiO₂(101) with 4.9 single silanols per nm²", "species": "What this step leaves on the surface.", "step": "Co-reactant's ligand exchange, on α-cristobalite SiO₂(101) with 4.9 single silanols per nm²: first Hf(NEtMe)₄ binds at O–H and loses NEtMe as HNEtMe; and in this step NH₃ replaces the grafted group's NEtMe with NH₂, releasing HNEtMe", "equation": "O–Hf(NEtMe)₃* + NH₃ → O–Hf(NH₂)(NEtMe)₂* + HNEtMe", "notation": "A star marks what is bound to the surface. The atoms before a grafted atom count the surface's hydrogens that its ligands have taken, and it may be bonded to more. NEtMe is ethylmethylamido.", "molecules": ["Hf(NEtMe)₄, tetrakis(ethylmethylamido)hafnium (TEMAH)", "NH₃, ammonia", "HNEtMe, ethylmethylamine"], "structure_from": "r²SCAN+rVV10 in our DFT code relaxed it, after a search with a learned potential. Nothing here shows that the step occurs, and the product may have lower forms.", "series": ["Core levels after a step on several surfaces: first Hf(NEtMe)₄ binds at X–H and loses NEtMe as HNEtMe; and in this step NH₃ replaces the grafted group's NEtMe with NH₂, releasing HNEtMe, changing the surface", "Core levels after a step on α-cristobalite SiO₂(101) with 4.9 single silanols per nm²: first M(NEtMe)₄ binds at O–H and loses NEtMe as HNEtMe; and in this step NH₃ replaces the grafted group's NEtMe with NH₂, releasing HNEtMe, changing the central atom M", "Core levels after a step on α-cristobalite SiO₂(101) with 4.9 single silanols per nm²: first HfL₄ binds at O–H and loses L as HL; and in this step NH₃ replaces the grafted group's L with NH₂, releasing HL, changing the ligand L", "Core levels after a step on α-cristobalite SiO₂(101) with 4.9 single silanols per nm²: first Hf(NEtMe)₄ binds at O–H and loses NEtMe as HNEtMe; and in this step HY replaces the grafted group's NEtMe with Y, releasing HNEtMe, changing the molecule HY"], "slab": "The slab was cut from the bulk crystal, with two sheets of tetrahedra. Its lowest layers are held at the bulk's places, and their cut bonds are capped with H. Its top was annealed with the learned potential PET-MAD-S 1.6, and r²SCAN+rVV10 then chose among several forms. Here its cell has 64 O, 32 Si, 33 H, Hf, 6 C and 3 N in all, on 1.63 nm², which makes 0.61 of the added species per nm².", "definition": "A binding energy is the energy that takes one electron out of that atom's core shell, with the other electrons relaxed and the nuclei held, as in the main line of an X-ray photoelectron spectrum (XPS). It counts from the clean face's vacuum level, with the substrate's own lines held where they are on the clean face, as spectra are aligned in practice. A measured spectrum counts from the sample's Fermi level, and so lies several eV lower, so it's the distances between the lines here, the substrate's included, that compare with one. A shift is this line less the other, so that a positive one is a higher binding energy. Its initial-state part is the change in the depth of the shell's Kohn–Sham level without a hole, and its final-state part is the rest, which is negative where the hole is better screened. Satellites, multiplets and vibrations are left out.", "method": "Plane-wave PAW DFT in VASP 6.6.1, in r²SCAN, HSE06 and PBEsol, all on that one structure, with a cutoff of 450 eV, real-space projectors, Gaussian smearing of 0.05 eV, the Γ point, and the Coulomb kernel cut off across the vacuum. The PAW files are O, Si_GW, H, Hf_sv_GW, C and N_GW. Each energy is the difference of two self-consistent total energies, with and without the hole (ΔSCF). The hole is spherical and has no spin, and the rest of the core is frozen. The runs have no spin. The electron leaves the slab. Our own classical correction turns the thin slab, with a hole in every cell, into a thick solid with one hole. It treats the hole as a charge in a layered dielectric (after Komsa and Pasquarello, Phys. Rev. Lett. 110, 095505, 2013), whose permittivity is the slab's own answer to a field in r²SCAN. With a hole the bands' fillings are held, with few or no empty bands, so VASP's warnings of too few bands and of their order are expected. The energy is minimised until a step gains under 3 meV, or for at most 16 steps (twice, if those still gain over 30), in PBEsol from the ground state's orbitals, and then in each other functional from the last one's. That aims at the state which grows out of the ground state, though where the hole pulls an empty level down, electrons can drift into it. Charges are Bader's, from critic2, and count the hole's own. They're only a rough guide to a shift, since a hole makes its atom's basin swell, and the border between two atoms of one element moves easily. So a species' gain of Bader electrons overstates what the hole draws from the slab, most of all where its atom is bonded to the surface. A bond here is a distance within about 0.4 Å of the sum of two covalent radii.", "scale": "The calculation gives only differences, so each functional is made to match one measured line of each element, which no shift depends on: Hf 4f7/2 at 14.2 eV from the Fermi level in hafnium (as given by the X-Ray Data Booklet), with HSE06 made to match r²SCAN on HfCl4 gas instead; N 1s at 405.52 eV in NH3 gas (as given by Jana and Herbert, 2023); C 1s at 290.84 eV in CH4 gas (as given by Wang and Chong, 2025); O 1s at 539.9 eV in H2O gas (as given by Ozaki et al., 2016); Si 2p3/2 at 107.1 eV in SiH4 gas (our estimate from the 107.3 eV that Ozaki et al., 2016 give for Si 2p, which we take for the doublet's centre). ", "known_errors": "Our lab check was on OH, water and small molecules on oxides, half of them on TiO₂. r²SCAN missed 14 measured shifts between two lines of one element in one sample by 0.30 eV on average, or 11% of their mean size (HSE06 by 0.31 eV and PBEsol by 0.29 eV), and by 1.1 at most, and had the right sign in 14 of the 14 of 0.2 eV or more. It missed 4 distances between lines of unlike elements by 0.34 eV on average, or 0.16% (HSE06 by 0.26 eV and PBEsol by 0.53 eV), and by 0.5 at most. That met our own marks. It had no case like this one, with such a species on this sort of substrate, so these values' errors may be larger. A transition metal's own line in a compound is less sure: r²SCAN missed 6 measured shifts of Ti, Cr, Fe and Co between gases by 0.45 eV on average, or 18% (HSE06 by 0.30 eV). The scale of Hf is set in a metallic crystal, and carries over to other materials less well. On such scales r²SCAN's binding energies of gases were off from measurements by -0.1 to +0.1 eV for Sn, -1.2 to -0.3 eV for Ti, -1.1 to -0.3 eV for Cr, +0.3 to +0.4 eV for Fe and +0.2 to +0.9 eV for Co (at most 0.3%), and no other element was tested. A distance between such a line and another element's has that error too, and shifts between like compounds should be surer. On the molecules by which we chose the PAW files, r²SCAN's shifts differed on average from those of all-electron PySCF, whose whole core relaxes, by 0.04 eV for Hf (2%; 3 molecules; 0.25 eV in the final-state part alone), 0.04 eV for N (1%; 8 molecules; 0.02 eV in the final-state part alone), 0.05 eV for C (1%; 10 molecules; 0.03 eV in the final-state part alone), 0.03 eV for O (2%; 8 molecules; 0.05 eV in the final-state part alone) and 0.18 eV for Si (7%; 6 molecules; 0.11 eV in the final-state part alone). In tests on a few insulators and semiconductors, a line moved by 0.03 eV on average and 0.16 at most with the holes twice as far apart, at the same coverage (21 holes, in PBEsol); by 0.03 eV on average and 0.10 at most with a thicker slab (9 holes, in PBEsol); by 0.01 eV on average and 0.08 at most with a finer k-mesh (15 holes, in PBEsol); by 0.03 eV on average and 0.13 at most with a cutoff of 600 eV and exact projectors (9 holes, in r²SCAN). Between our thin slabs of one compound, the distance of the substrate's own lines from each other varies by up to about 0.4 eV (0.7 in SrTiO₃). No shift of a surface species from a free molecule was checked against measurements, and such a one also has the error of the face's vacuum level. The lines are for this coverage, and include the field of the species in the other cells. In three PBEsol tests outside metals, a quarter of the coverage moved a line by 0.14 to 0.37 eV, or 14 to 27% of the species' change to the vacuum level. A line also depends on its structure: bonds 0.02 Å shorter moved one molecule's Hf 4f by 0.22 eV.", "doubts_on_the_structure": ["Each line's atom is described by its bonds in the structure that was used."], "substrate": {"about": "Its own lines are of a hole on one atom near the clean slab's middle, which is only 4 Å under its outermost atoms, moved by their initial-state shifts to the mean of that element's atoms there.", "binding_energy_eV": {"Si 2p3/2": {"r²SCAN": 108.64, "HSE06": 108.69, "PBEsol": 108.4}, "O 1s": {"r²SCAN": 537.97, "HSE06": 537.95, "PBEsol": 537.94}}, "electronic_permittivity_in_the_slab's_middle_in_r²SCAN": 2.2, "change_of_the_vacuum_level_from_the_clean_face's_in_r²SCAN_eV": -0.44}, "lines": [{"line": "Hf 4f7/2", "atom": "Hf1", "which_is": "Hf in C6H18HfN3, bonded to 3 N, and to 2 O of the surface", "atoms_like_it_with_itself": 1, "bond_lengths_ang": {"N": [2.01, 2.04, 2.1], "surface O": [1.98, 2.53]}, "height_over_the_clean_face's_outermost_heavy_atom_ang": 1.4, "binding_energy_eV": {"r²SCAN": 21.04, "HSE06": 21.04, "PBEsol": 20.73}, "shifts": [{"from": "free Hf(NEtMe)4's Hf bonded to 4 N", "eV": {"r²SCAN": 0.91, "HSE06": 0.92, "PBEsol": 0.87}, "initial-state_part_in_r²SCAN_eV": 1.19, "final-state_part_in_r²SCAN_eV": -0.28}], "in_r²SCAN": {"bader_charge_without_and_with_the_hole_e": [2.44, 2.48], "species'_gain_of_bader_electrons_with_the_hole": 0.22, "correction_for_the_hole's_images_already_included_eV": 2.25}}, {"line": "N 1s", "atom": "N2", "which_is": "N in C6H18HfN3, bonded to 2 H and Hf", "atoms_like_it_with_itself": 1, "bond_lengths_ang": {"H": [1.01, 1.01], "Hf": [2.1]}, "hydrogen_bonds": ["accepted from O, 1.68 Å from the H"], "height_over_the_clean_face's_outermost_heavy_atom_ang": 1.5, "binding_energy_eV": {"r²SCAN": 403.44, "HSE06": 403.47, "PBEsol": 403.48}, "shifts": [{"from": "free NH3's N bonded to 3 H", "eV": {"r²SCAN": -2.08, "HSE06": -2.05, "PBEsol": -2.04}, "initial-state_part_in_r²SCAN_eV": 0.16, "final-state_part_in_r²SCAN_eV": -2.24}], "in_r²SCAN": {"bader_charge_without_and_with_the_hole_e": [-1.4, -1.3], "species'_gain_of_bader_electrons_with_the_hole": 0.15, "correction_for_the_hole's_images_already_included_eV": 2.23}}, {"line": "C 1s", "atom": "C3", "which_is": "C in C6H18HfN3, bonded to 2 H, N and C", "atoms_like_it_with_itself": 2, "bond_lengths_ang": {"H": [1.1, 1.1], "N": [1.46], "C": [1.53]}, "height_over_the_clean_face's_outermost_heavy_atom_ang": 2.1, "binding_energy_eV": {"r²SCAN": 290.65, "HSE06": 290.69, "PBEsol": 290.66}, "shifts": [{"from": "free Hf(NEtMe)4's C bonded to 2 H, N and C", "eV": {"r²SCAN": -0.16, "HSE06": -0.16, "PBEsol": -0.17}, "initial-state_part_in_r²SCAN_eV": 0.42, "final-state_part_in_r²SCAN_eV": -0.58}], "in_r²SCAN": {"bader_charge_without_and_with_the_hole_e": [0.4, -0.72], "species'_gain_of_bader_electrons_with_the_hole": 0.07, "range_of_the_like_atoms'_initial-state_shifts_from_this_one_eV": [0.0, 0.06], "correction_for_the_hole's_images_already_included_eV": 2.27}}, {"line": "N 1s", "atom": "N4", "which_is": "N in C6H18HfN3, bonded to 2 C and Hf", "atoms_like_it_with_itself": 2, "bond_lengths_ang": {"C": [1.45, 1.46], "Hf": [2.01]}, "height_over_the_clean_face's_outermost_heavy_atom_ang": 2.6, "binding_energy_eV": {"r²SCAN": 402.84, "HSE06": 402.89, "PBEsol": 403.03}, "shifts": [{"from": "free Hf(NEtMe)4's N bonded to 2 C and Hf", "eV": {"r²SCAN": 0.09, "HSE06": 0.07, "PBEsol": 0.1}, "initial-state_part_in_r²SCAN_eV": 0.54, "final-state_part_in_r²SCAN_eV": -0.45}], "in_r²SCAN": {"bader_charge_without_and_with_the_hole_e": [-1.29, -1.2], "species'_gain_of_bader_electrons_with_the_hole": 0.12, "range_of_the_like_atoms'_initial-state_shifts_from_this_one_eV": [0.0, 0.08], "correction_for_the_hole's_images_already_included_eV": 2.29}}, {"line": "C 1s", "atom": "C5", "which_is": "C in C6H18HfN3, bonded to 3 H and N", "atoms_like_it_with_itself": 2, "bond_lengths_ang": {"H": [1.09, 1.1, 1.1], "N": [1.45]}, "height_over_the_clean_face's_outermost_heavy_atom_ang": 3.9, "binding_energy_eV": {"r²SCAN": 290.75, "HSE06": 290.77, "PBEsol": 290.73}, "shifts": [{"from": "free Hf(NEtMe)4's C bonded to 3 H and N (the mean of 4 such atoms, at 290.79 eV in r²SCAN, which lie from 290.73 to 290.92)", "eV": {"r²SCAN": -0.04, "HSE06": -0.05, "PBEsol": -0.03}, "initial-state_part_in_r²SCAN_eV": 0.3, "final-state_part_in_r²SCAN_eV": -0.34}], "in_r²SCAN": {"bader_charge_without_and_with_the_hole_e": [0.38, -0.74], "species'_gain_of_bader_electrons_with_the_hole": 0.09, "range_of_the_like_atoms'_initial-state_shifts_from_this_one_eV": [0.0, 0.32], "correction_for_the_hole's_images_already_included_eV": 2.4}}, {"line": "C 1s", "atom": "C6", "which_is": "C in C6H18HfN3, bonded to 3 H and C", "atoms_like_it_with_itself": 2, "bond_lengths_ang": {"H": [1.09, 1.09, 1.09], "C": [1.53]}, "height_over_the_clean_face's_outermost_heavy_atom_ang": 1.7, "binding_energy_eV": {"r²SCAN": 289.76, "HSE06": 289.78, "PBEsol": 289.76}, "shifts": [{"from": "free Hf(NEtMe)4's C bonded to 3 H and C", "eV": {"r²SCAN": -0.34, "HSE06": -0.34, "PBEsol": -0.34}, "initial-state_part_in_r²SCAN_eV": 0.26, "final-state_part_in_r²SCAN_eV": -0.6}], "in_r²SCAN": {"bader_charge_without_and_with_the_hole_e": [0.07, -1.07], "species'_gain_of_bader_electrons_with_the_hole": 0.05, "range_of_the_like_atoms'_initial-state_shifts_from_this_one_eV": [0.0, 0.22], "correction_for_the_hole's_images_already_included_eV": 2.24}}, {"line": "O 1s", "atom": "O7", "which_is": "surface O bonded to H and Si, and to Hf of the species", "atoms_like_it_with_itself": 1, "bond_lengths_ang": {"H": [0.97], "Si": [1.65], "species Hf": [2.53]}, "height_over_the_clean_face's_outermost_heavy_atom_ang": 0.0, "binding_energy_eV": {"r²SCAN": 538.97, "HSE06": 538.97, "PBEsol": 538.86}, "shifts": [{"from": "the substrate's own line", "eV": {"r²SCAN": 0.99, "HSE06": 1.02, "PBEsol": 0.91}, "initial-state_part_in_r²SCAN_eV": 0.84, "final-state_part_in_r²SCAN_eV": 0.15}], "in_r²SCAN": {"bader_charge_without_and_with_the_hole_e": [-1.48, -0.9], "correction_for_the_hole's_images_already_included_eV": 2.11}}, {"line": "O 1s", "atom": "O8", "which_is": "surface O bonded to Si, and to Hf of the species", "atoms_like_it_with_itself": 1, "bond_lengths_ang": {"Si": [1.59], "species Hf": [1.98]}, "height_over_the_clean_face's_outermost_heavy_atom_ang": -0.3, "binding_energy_eV": {"r²SCAN": 536.37, "HSE06": 536.35, "PBEsol": 536.4}, "shifts": [{"from": "the substrate's own line", "eV": {"r²SCAN": -1.6, "HSE06": -1.6, "PBEsol": -1.54}, "initial-state_part_in_r²SCAN_eV": -0.95, "final-state_part_in_r²SCAN_eV": -0.65}], "in_r²SCAN": {"bader_charge_without_and_with_the_hole_e": [-1.49, -0.84], "correction_for_the_hole's_images_already_included_eV": 2.11}}], "agreement_of_the_functionals": {"shifts_whose_sign_they_agree_on": 6, "shifts_whose_sign_they_disagree_on": 0, "other_shifts_within_0.1_eV_of_zero_in_one_or_more": 2, "their_mean_span": "0.04 eV, or 5% of the shifts' mean size"}, "clean_face's_top_atoms'_binding_energies_in_r²SCAN_eV": ["O bonded to H and Si, 0.3 Å deep: 538.52", "O bonded to 2 Si, 1.3 Å deep: 538.13", "O bonded to 2 Si, 1.9 Å deep: 538.04", "O bonded to 2 Si, 2.9 Å deep: 537.98"], "structure": {"about": "In Å, with z along the outward normal. The atoms with lines are numbered, and the rest of the species and the slab's nearest atoms follow.", "cell_ang": [[12.857, 0.0, 0.0], [-2.052, 12.692, 0.0], [0.0, 0.0, 23.0]], "atoms": ["Hf1 0.00 0.00 0.00", "N2 0.42 2.05 0.14", "C3 -2.80 0.61 0.73", "N4 -1.58 -0.01 1.24", "C5 -1.76 -0.62 2.54", "C6 -3.89 -0.38 0.32", "O7 2.14 0.07 -1.35", "O8 -0.95 -0.41 -1.69", "H -4.25 -0.96 1.17", "H -3.50 -1.07 -0.43", "H -4.74 0.14 -0.11", "H -2.54 1.22 -0.15", "H -3.20 1.32 1.48", "H -0.80 -1.01 2.90", "H -2.48 -1.45 2.53", "H -2.12 0.12 3.28", "C -0.21 -3.23 0.24", "C 0.93 -2.77 1.13", "N 1.18 -1.35 0.97", "C 2.36 -0.91 1.71", "H -0.39 -4.30 0.36", "H 0.04 -3.06 -0.81", "H -1.14 -2.71 0.47", "H 1.84 -3.34 0.88", "H 0.70 -2.99 2.18", "H 3.27 -1.44 1.37", "H 2.26 -1.11 2.78", "H 2.53 0.16 1.58", "H 1.28 2.45 -0.23", "H 0.22 2.54 1.00", "H 2.52 -0.79 -1.11", "Si -1.25 -0.96 -3.15", "Si 2.52 0.73 -2.81", "H -0.77 2.79 -0.79", "H -3.77 2.87 -1.37", "O -1.52 3.23 -1.32", "O 1.21 1.59 -3.16", "O -0.42 -2.33 -3.39", "O -0.78 0.15 -4.25", "O 2.75 -0.44 -3.90", "O 3.81 1.69 -2.69", "O -2.80 -1.37 -3.42", "O 2.70 -3.45 -1.70", "H 3.62 -3.46 -1.38", "O -5.33 -1.51 -2.70", "O -1.61 -4.66 -2.72", "Si -0.55 -3.90 -3.68", "O 0.92 -4.51 -3.39", "O -4.69 2.87 -1.67", "O -4.15 0.83 -3.28", "Si -4.27 -0.74 -3.65", "Si 0.01 1.56 -4.26", "Si 2.46 -4.11 -3.17"]}, "run_times": ["the ground state of a slab in VASP, in PBEsol and then r²SCAN and then HSE06, with its answer to a field (139 atoms): 1,998 s on 16 vCPUs (AMD EPYC).", "a core hole of a slab in VASP, in PBEsol and then r²SCAN and then HSE06, 8 runs (139 atoms): 756 to 1,395 s each on 16 vCPUs (AMD EPYC, Intel Xeon)."]}